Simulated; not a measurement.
{"formula": "PtTeCl2", "space_group": "P-1", "property": "spin–orbit splittings at the band edges", "method": {"name": "r²SCAN with spin–orbit coupling", "program": "dft", "known_error": "In our tests on 11 semiconductors with no atom heavier than tellurium, r²SCAN's split-off energies were typically 5% under the measured ones (in Carrier and Wei, arXiv:cond-mat/0403409), while its gaps are usually too narrow, and its spin splittings have had only one test against measurement (Sakano et al., arXiv:1205.3005)."}, "notes": ["The bands, and so the gap, were made self-consistent with spin–orbit coupling, with no atom moved.", "The crystal has an inversion, which with time reversal keeps every level twofold, so no band's spins are split.", "Coordinates of k are in the reciprocal axes of the conventional cell.", "The remaining notes are on the crystal's structure and ground state.", "In our tests on compounds of Rh, Ir, Pd, Pt or Au with oxygen or a halogen, the gap in r²SCAN+rVV10 was typically 30 to 50% narrower than HSE06's, which may itself be too wide."], "structure": {"cell": {"a": 3.966, "b": 6.757, "c": 7.719, "alpha": 72.8, "beta": 84.68, "gamma": 83.41}, "sites": [["Pt", "2i", 0.2204, 0.2486, -0.0008], ["Te", "2i", 0.315, 0.9929, 0.8093], ["Cl", "2i", 0.1667, 0.4823, 0.1887], ["Cl", "2i", 0.3225, 0.784, 0.4368]], "relaxed_in": "r²SCAN+rVV10", "starting_structure": "a calculated one from the Alexandria database"}, "values": {"r²SCAN_gap_without_the_coupling_eV": 1.32, "r²SCAN_gap_with_the_coupling_eV": 1.28, "valence_top_at": "near k = (0.18, −0.28, 0.15)", "conduction_bottom_at": "zone-boundary point k = (0.5, 0, 0)", "valence_spin_splitting_meV": 0, "valence_spin_splitting_coefficient_α_eV_Å": 0, "conduction_spin_splitting_meV": 0, "conduction_spin_splitting_coefficient_α_eV_Å": 0}, "ground_state": {"method": "r²SCAN+rVV10", "program": "dft", "energy_above_hull_meV_per_atom": 1, "magnetic_order": "none"}, "notes_on_the_results": {"notes": ["Without the coupling, neither edge is a threefold level that lies clear of the other bands, so no split-off energy is given."]}, "run_times": {"this_property": ["r²SCAN single point (8 atoms, 54 k-points): 11 s on 4 vCPUs (Intel Xeon).", "r²SCAN single point (8 atoms, 240 k-points): 11 s on 16 vCPUs (Intel Xeon).", "r²SCAN single point with band energies (8 atoms, 54 k-points, bands at 180 k-points): 16 s on 16 vCPUs (Intel Xeon).", "r²SCAN single point with band energies, 2 runs (8 atoms, 54 k-points): 11 s (bands at 15 k-points) and 15 s (bands at 30 k-points) on 4 vCPUs (Intel Xeon).", "r²SCAN+SOC single point with band energies (8 atoms, 54 k-points, with a search for the band edges over many further k-points): 17 s on 16 vCPUs (Intel Xeon).", "Together these used 14 vCPU-minutes."]}}